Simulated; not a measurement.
{"formula": "Ti2NiRu", "space_group": "P4/mmm", "property": "plasma frequency and Fermi velocity", "method": {"name": "r²SCAN", "program": "The DFT code and BoltzTraP2 26.3.1", "known_error": "In our tests on 28 metals, its plasma frequencies missed the measured ones by 13% in the median and were mostly too high, most of all in the magnets Fe and FeSn, at 1.7 and 2.6 times the measured."}, "notes": ["BoltzTraP2 interpolated the bands from 768 irreducible k-points. The sums over the Fermi surface are at 300 K, without spin–orbit coupling, averaged over magnetic domains. The plasma frequency is Drude's, unscreened. All electrons are taken to have one mean free path λ, which isn't calculated. Correlations that make electrons heavier are left out.", "These are the figures of the magnetic order that is given, and can change much with that order."], "caution": "The crystal's structure or ground state is in some doubt; see the notes after the results.", "structure": {"cell": {"a": 4.268, "c": 3.07}, "sites": [["Ti", "2e", 0, 0.5, 0.5], ["Ni", "1a", 0, 0, 0], ["Ru", "1c", 0.5, 0.5, 0]], "relaxed_in": "r²SCAN", "starting_structure": "a calculated one from the Alexandria database"}, "values": {"plasma_frequency_eV": 3.49, "rms_fermi_velocity_1e5_m_per_s": 3.49, "resistivity_times_mean_free_path_1e-16_ohm_m2": 15.3, "lowest_plasma_frequency_eV": 3.35, "highest_plasma_frequency_eV": 3.76, "resistivity_times_mean_free_path_along_best_axis_1e-16_ohm_m2": 14.0, "resistivity_times_mean_free_path_along_worst_axis_1e-16_ohm_m2": 16.1}, "ground_state": {"method": "r²SCAN", "program": "dft", "energy_above_hull_meV_per_atom": 54, "magnetic_order": "antiferromagnetic"}, "notes_on_the_results": {"notes": ["The plasma frequency is 3.35 eV in the ab plane and 3.76 along c, with a root mean square of 3.49. On their own k-mesh, these sums have 0.53 states per eV and atom at the Fermi level.", "The resistivity times λ is 16.1 × 10⁻¹⁶ Ω m² in the ab plane and 14.0 along c, with a harmonic mean of 15.3.", "The remaining notes are on the crystal's structure and ground state.", "Only some starts reach its moments, and DFT often gives such a metal moments that the real one lacks, so this one's may not be real."]}, "run_times": {"this_property": ["r²SCAN single point with band energies, 6 runs (8 atoms, 768 k-points, spin-polarised): from 35 s (bands at 120 k-points) to 78 s (bands at 320 k-points) on 16 vCPUs (Intel Xeon), summing to 4.6 min.", "BoltzTraP2, band interpolation and Boltzmann transport, 3 runs (8 atoms, 16 bands): from 7 s (120 irreducible k-points) to 12 s (768 irreducible k-points) on 4 vCPUs (AMD EPYC), summing to 28 s.", "Together these used 75 vCPU-minutes."]}}